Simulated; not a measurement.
{"formula": "Co4Ir3", "space_group": "Immm", "property": "electric field gradients and quadrupole couplings", "method": {"name": "r²SCAN", "program": "dft", "known_error": "These runs use the DFT code's usual PAW data, as the ground state did."}, "notes": ["The gradients are for atoms at rest. Vzz is the tensor's principal value of largest size. A coupling is the size of eQVzz/h, for the isotope's tabulated quadrupole moment Q (Stone, IAEA, INDC(NDS)-0833, 2021). A site's number counts its element's sites in the structure's order.", "Spin–orbit coupling is left out, which can move the gradients at and beside Ir. In our tests it moved some heavy elements' by next to nothing, and Bi's in Bi₂Se₃ by over half.", "The gradients are those of the magnetic state, whose order, uneven filling of the orbitals or slight distortion can give a site a gradient or an asymmetry that the structure's symmetry forbids. Where it makes a site's atoms differ, the largest is given. An NQR line leaves out the hyperfine field of that order, which would split it.", "The remaining notes are on the crystal's structure and ground state.", "r²SCAN puts the magnetic metals Cr, Fe and Co too low in energy beside many of their compounds, so one that has been made can seem unstable, most of all where that element is among its competing phases.", "r²SCAN can give a metal moments that are too large, or that the real one lacks, and can choose the wrong order."], "caution": "Some of these results are doubtful; see the notes after them.", "values": {"sites": {"Co1": {"Vzz_1e21_V_per_m2": -1.13, "asymmetry": 0.04, "isotope": "59Co", "quadrupole_coupling_size_MHz": 11.5, "highest_NQR_line_MHz": 2.46}, "Co2": {"Vzz_1e21_V_per_m2": -2.01, "asymmetry": 0.8, "isotope": "59Co", "quadrupole_coupling_size_MHz": 20.4, "highest_NQR_line_MHz": 4.08}, "Ir1": {"Vzz_1e21_V_per_m2": 10.9, "asymmetry": 0.94, "Vzz_axis": "along b", "isotope": "191Ir", "quadrupole_coupling_size_MHz": 215, "highest_NQR_line_MHz": 122}, "Ir2": {"Vzz_1e21_V_per_m2": -6.01, "asymmetry": 0.5, "Vzz_axis": "along a (towards a neighbouring Ir)", "isotope": "191Ir", "quadrupole_coupling_size_MHz": 119, "highest_NQR_line_MHz": 61.7}}}, "structure": {"cell": {"a": 2.655, "b": 3.606, "c": 18.316}, "sites": [["Co", "4i", 0, 0, 0.2854], ["Co", "4i", 0, 0, 0.4276], ["Ir", "2a", 0, 0, 0], ["Ir", "4i", 0, 0, 0.1454]], "relaxed_in": "r²SCAN", "starting_structure": "a calculated one from the Alexandria database"}, "ground_state": {"method": "r²SCAN", "program": "dft", "energy_above_hull_meV_per_atom": 78, "magnetic_order": "antiferromagnetic"}, "notes_on_the_results": {"notes": ["By Löwdin's projections in the DFT code, Ir1's d orbitals hold 8.01 electrons, and dxy + dx²−y² − (dxz + dyz)/2 − dz² is −0.09, with z along the axis of Vzz; Ir2's d orbitals hold 8.07 electrons, and dxy + dx²−y² − (dxz + dyz)/2 − dz² is +0.08, with z along the axis of Vzz. These counts move charge from anions to cations, so they compare only between sites with like neighbours, and to about 0.03 electron. A positive imbalance makes Vzz more positive, but uneven p orbitals, which aren't counted, often outweigh it.", "The gradient at Ir1 and Ir2 is less sure than the known error says.", "At Co1 and Co2, a coarser mesh of k-points may change the gradient by up to a quarter, or by 0.04 × 10²¹ V/m² where it is small.", "Where the asymmetry is near 1, Vzz's sign and axis say little."]}, "run_times": {"this_property": ["r²SCAN single point with electric field gradients (14 atoms, 1,080 k-points, spin-polarised): 4.8 min on 16 vCPUs (Intel Xeon).", "r²SCAN single point with electric field gradients on a coarser k-mesh as a check (14 atoms, 480 k-points, spin-polarised): 1.9 min on 16 vCPUs (Intel Xeon).", "r²SCAN single point (14 atoms, 576 k-points, spin-polarised): 2.1 min on 16 vCPUs (AMD EPYC).", "Together these used 2.3 vCPU-hours."]}}